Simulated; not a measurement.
{"formula": "La5Sn3O", "space_group": "P6_3/mcm", "property": "relaxed structure and formation energy", "method": {"name": "r²SCAN", "program": "dft", "known_error": "On alloys and other crystals with few anions or none in our tests, it missed measured formation enthalpies by 0.05 eV per atom and volumes by 1.5% on average. Its competing phases and elements may have used any of our builds. Put on one zero, their energies agreed within 0.13 meV per atom in nine of ten, but about one magnetic run in fifty ended in another state."}, "notes": ["A learned potential took the relaxation's first steps, and DFT finished it. No distortion of lower symmetry was looked for, except any that an order of spins or orbitals brings, so the crystal may be unstable against one.", "The values with spin–orbit coupling rest on a further run, with no atom moved. All the others leave it out.", "The hull is built from a list of measured and predicted phases of these elements, in the same method. Most of those were relaxed by a learned potential and then loosely by DFT, which in a few left the potential's cell as it was.", "The states at the Fermi level are averaged over about 0.1 eV.", "A label such as La1 counts that element's sites, in the structure's order.", "The formation energy is relative to double hcp La, grey Sn and O₂ molecules."], "structure": {"cell": {"a": 9.457, "c": 6.806}, "sites": [["La", "4d", "1/3", "2/3", 0], ["La", "6g", 0.2219, 0, 0.25], ["Sn", "6g", 0.6017, 0, 0.25], ["O", "2b", 0, 0, 0]], "relaxed_in": "r²SCAN", "before_relaxation": {"source": "a guess, made by putting other elements into a known structure and scaling its cell", "space_group": "P6_3/mcm", "cell": {"a": 9.337, "c": 7.006}, "sites": [["La", "4d", "1/3", "2/3", 0], ["La", "6g", 0.2291, 0, 0.25], ["Sn", "6g", 0.6022, 0, 0.25], ["O", "2b", 0, 0, 0]]}}, "values": {"formation_energy_eV_per_atom": -1.391, "energy_above_hull_meV_per_atom": 42, "cohesive_energy_eV_per_atom": 4.98, "band_gap_eV": 0.0, "states_at_fermi_level_per_eV_per_atom": 0.47, "unenhanced_sommerfeld_coefficient_mJ_per_K2_per_mol_of_atoms": 1.11, "density_g_per_cm3": 6.72, "volume_Å3_per_atom": 29.29, "magnetic_order": "none", "formation_energy_with_spin_orbit_eV_per_atom": -1.394, "band_gap_with_spin_orbit_eV": 0.0, "states_at_fermi_level_with_spin_orbit_per_eV_per_atom": 0.47, "dimensions_of_bonding": 3, "is_polar": false, "nearest_neighbours_Å": {"La–O": 2.7, "La–Sn": 3.27}, "neighbours": {"La1": "6 Sn at 3.36 Å and 2 La at 3.40 Å", "La2": "2 O at 2.70 Å (78° apart), 5 Sn (2 at 3.27, 1 at 3.59 and 2 at 3.79 Å) and 6 La (2 at 3.63 and 4 at 4.00 Å)", "Sn": "9 La at 3.27 to 3.79 Å", "O": "6 La at 2.70 Å [OLa₆ octahedron, angles 85 to 95°]"}, "shortest_distances_of_other_pairs_Å": {"Sn–Sn": 3.91}, "lowest_mixture_of_other_formulas": [{"formula": "La2SnO", "space_group": "P4/nmm", "share_of_atoms": 0.444, "formation_energy_eV_per_atom": -2.083, "structure_is_from": "Alexandria"}, {"formula": "La5Sn3", "space_group": "P6_3/mcm", "share_of_atoms": 0.296, "formation_energy_eV_per_atom": -0.832, "structure_is_from": "the Materials Project"}, {"formula": "La4Sn3", "space_group": "I-43d", "share_of_atoms": 0.259, "formation_energy_eV_per_atom": -0.931, "structure_is_by_analogy": true}], "energy_above_that_mixture_meV_per_atom": 22}, "notes_on_the_results": {"notes": ["The crystal lies 42 meV per atom above another structure of this formula, one built by analogy with a form of Ce₅Pb₃O, in space group I4/mcm. That structure has a formation energy of −1.433 eV per atom and 30.8 Å³ per atom, and is listed with 18 atoms in its primitive cell. On its own mesh of k-points, that structure's gap is zero in r²SCAN (a full calculation may find another magnetic order).", "No lower state came from starting with parallel or opposed spins. The relaxation ended with a net 0.11 μB in its cell of 18 atoms, which counts as only a trace, so the final run had no spin."]}, "run_times": {"relaxation_and_ground_state": ["The learned potential PET-MAD, first guess at the structure, which DFT may not use (18 atoms): 13 s on 4 vCPUs (AMD EPYC).", "r²SCAN single point, 8 runs (18 atoms): from 17 s (80 k-points, light settings) to 4.9 min (80 k-points, spin-polarised, light settings) on 4 vCPUs (AMD EPYC), summing to 9.2 min.", "r²SCAN single point, 4 runs: from 14 s (18 atoms, 80 k-points, spin-polarised, light settings) to 56 s (36 atoms, 40 k-points, spin-polarised, light settings) on 16 vCPUs (AMD EPYC), summing to 2.0 min.", "r²SCAN relaxation, 2 runs (18 atoms, 96 k-points, spin-polarised, 5 steps): 33 to 47 s each on 16 vCPUs (AMD EPYC).", "r²SCAN single point with band energies (18 atoms, 150 k-points, bands at 68 k-points): 29 s on 16 vCPUs (AMD EPYC).", "r²SCAN single point with density of states (18 atoms, 45 k-points, 360-point k-mesh for the density of states): 17 s on 16 vCPUs (AMD EPYC).", "r²SCAN+SOC single point with density of states (18 atoms, 45 k-points, 360-point k-mesh for the density of states): 59 s on 16 vCPUs (AMD EPYC).", "Together these used 2.0 vCPU-hours."]}}